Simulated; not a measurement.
{"formula": "Zr8Si", "space_group": "I4/mmm", "property": "surface energy and work function", "of": {"face": "(1 1 0)", "terminations": ["Zr2Si, with Zr at 2.14 Å beneath it as cut", "Zr, with 2 Zr at 0.08 Å beneath it as cut"]}, "method": {"name": "r²SCAN on a slab", "program": "dft", "known_error": "In our r²SCAN tests, work functions were 0.2 eV too low on average and up to 0.7 (37 faces of 16 crystals), and five elements' mean surface energies within 21% of measurement; compounds' are untested."}, "notes": ["The surface stress is rough: in our test on one face of a metal, it went from 0.8 to 1.9 N/m with the mesh and the thickness.", "The cut breaks 27.7 Zr–Zr (3.02 to 3.28 Å) and 13.8 Zr–Si (3.02 to 3.14 Å) bonds per nm², for the two new faces together.", "The slab's two sides differ, so its energy and stress are their means, and any pair of numbers is in the order of the terminations.", "The slab is bare and stoichiometric. A learned potential (PET-OMat) chose its cut and starting positions, from which r²SCAN relaxed it, with its middle held. A reconstruction may have been missed, and no other thickness was tried."], "structure": {"cell": {"a": 9.577, "c": 4.268}, "sites": [["Zr", "8h", 0.3422, 0.3422, 0], ["Zr", "8i", 0.3279, 0, 0], ["Si", "2a", 0, 0, 0]], "relaxed_in": "r²SCAN", "starting_structure": "a calculated one from the Alexandria database", "slab": {"atoms": 18, "thickness_A": 13.5, "surface_cell": {"a": 4.27, "b": 7.1, "gamma": 72.5}}}, "values": {"mean_surface_energy_J_per_m2": 1.55, "work_function_eV": [3.38, 3.99], "mean_tensile_surface_stress_averaged_over_directions_N_per_m": 2.4, "outer_atoms_move_out_from_slab_middle_A": [{"Zr": 0.09, "Si": -0.22}, {"Zr": -0.17}]}, "ground_state": {"method": "r²SCAN", "program": "dft", "energy_above_hull_meV_per_atom": 140, "magnetic_order": "none"}, "notes_on_the_results": {"notes": ["Another cut of this face gives 1.66 J/m²."]}, "run_times": {"this_property": ["The learned potential PET-OMat, first guess at the structure, which DFT may not use (9 atoms): 7 s on 4 vCPUs (AMD EPYC).", "The learned potential PET-OMat, screening and relaxations of candidate slabs, 3 runs (at most 112 atoms): from 37 s (1 face) to 4.6 min (12 faces) on 16 vCPUs (AMD EPYC), summing to 6.0 min.", "r²SCAN relaxation in a fixed cell, 2 runs (18 atoms, 81 k-points, cell with vacuum): 1.8 min (5 steps) and 3.3 min (6 steps) on 4 vCPUs (Intel Xeon 6975P-C).", "r²SCAN relaxation in a fixed cell, 4 runs (cell with vacuum): from 44 s (27 atoms, 36 k-points, 8 steps) to 4.4 min (54 atoms, 16 k-points, 6 steps) on 16 vCPUs (Intel Xeon), summing to 9.0 min.", "r²SCAN single point, 5 runs: from 72 s (9 atoms, 1,040 k-points) to 2.9 min (18 atoms, 104 k-points, cell with vacuum) on 4 vCPUs, summing to 9.4 min.", "r²SCAN single point, 5 runs: from 50 s (27 atoms, 78 k-points, cell with vacuum) to 2.6 min (54 atoms, 36 k-points, cell with vacuum) on 16 vCPUs (Intel Xeon), summing to 7.1 min.", "Together these used 6.9 vCPU-hours.", "These runs were for 6 cuts of its faces together."]}}